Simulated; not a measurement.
{"formula": "La4CuSn8", "space_group": "Pmm2", "property": "Bader charges", "method": {"name": "r²SCAN, with Bader's analysis of the density", "program": "our DFT code", "known_error": "In our tests on over 100 crystals, our DFT code's and VASP's mean charges of an element differed by 0.01 e in the median, and by about 0.3 e at most, in perchlorates, where our DFT code's match a calculation with all the electrons."}, "notes": ["Sites are numbered by element in the order of the structure's list, and are given only where an element's atoms differ by 0.05 e or more.", "A Bader charge is not an oxidation state: in a salt it's usually smaller, and in an alloy it also counts how the atoms share the space.", "Our own script averages the atoms' charges, and gives any maximum of the density on a bond between two like atoms of a non-metal or metalloid to those atoms.", "Electrons between the atoms, as in an electride, count as an atom's unless the density has a maximum there.", "The values leave out spin–orbit coupling."], "values": {"mean_charges_e": {"La": 1.42, "Cu": -0.44, "Sn": -0.65}, "charges_of_unlike_sites_e": {"La1": 1.43, "La2": 1.38, "La3": 1.39, "La4": 1.47, "Sn1": -0.55, "Sn2": -0.87, "Sn3": -0.82, "Sn4": -0.41, "Sn5": -0.74, "Sn6": -0.41, "Sn7": -0.88, "Sn8": -0.56}, "mean_basin_volumes_Å3": {"La": 24.4, "Cu": 17.1, "Sn": 31.9}}, "structure": {"cell": {"a": 4.447, "b": 4.544, "c": 18.325}, "sites": [["La", "1a", 0, 0, 0], ["La", "1b", 0, 0.5, 0.4953], ["La", "1c", 0.5, 0, 0.209], ["La", "1d", 0.5, 0.5, 0.7063], ["Cu", "1a", 0, 0, 0.7827], ["Sn", "1a", 0, 0, 0.3558], ["Sn", "1a", 0, 0, 0.6435], ["Sn", "1b", 0, 0.5, 0.1584], ["Sn", "1b", 0, 0.5, 0.8605], ["Sn", "1c", 0.5, 0, 0.5436], ["Sn", "1c", 0.5, 0, 0.8598], ["Sn", "1d", 0.5, 0.5, 0.0562], ["Sn", "1d", 0.5, 0.5, 0.3487]], "relaxed_in": "r²SCAN", "starting_structure": "a calculated one from the Alexandria database"}, "ground_state": {"method": "r²SCAN", "program": "our DFT code", "energy_above_hull_meV_per_atom": 15, "magnetic_order": "none"}, "run_times": {"this_property": ["Our DFT code, r²SCAN single point with Bader charges (13 atoms, 252 k-points): 32 s on 16 vCPUs (AMD EPYC)."]}}